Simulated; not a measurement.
{"material": "amorphous Hf₄₀Zr₂₆Al₁₈Ta₁₆ oxide", "family": "amorphous high-κ oxides", "design": {"base": "Hf", "second": "Ta", "second_percent": 16, "third": "Al", "third_percent": 18, "fourth": "Zr", "fourth_percent": 26, "nitrogen": 0}, "nominal_atomic_percent": {"Al": 6.02, "Hf": 13.38, "O": 66.56, "Ta": 5.35, "Zr": 8.7}, "method": "One cell of this glass, which learned potentials quenched from the melt and DFT then relaxed. One cell's values scatter about the glass's. Springs kept the hot anions from pairing. So fast a quench leaves more disorder than a real glass has, and the composition may really crystallise or unmix. VASP then calculated the cells in r²SCAN+rVV10 at one k-point, without spin. A cell counts as relaxed if no force is over 0.15 eV/Å. A learned potential proposes how the ions follow a strain or a field, and directions in which it slides are pinned. That can leave one cell's modulus a fifth too high. The moduli are Voigt's averages, an upper bound. Neighbours are counted within 1.32 times the cation's usual distance to its three nearest anions, and their means are over the cations. The mean bond length averages each kind of bond's median. The formation energy is from the elements' crystals and molecules, whose runs had their own cutoff and k-meshes, with no correction. The electrons' responses are plain r²SCAN's. The spectrum is of independent electrons on a finer mesh, with the empty bands raised by HSE06's shift. Tauc's line is fitted where α is 30,000 to 200,000 per cm, and no gap is given where it ends well below the cells' lowest transitions. The index is at 633 nm, from ε∞ in a finite field, with that spectrum's dispersion.", "check_against_measurements": {"summary": "Against measurements on dense films and bulk glasses of oxides and oxynitrides, this method's mean error, and its root-mean-square error in a change, were: density 1% low and 5% (45 cases); Young's modulus 18% low and 21% (29 cases); index 1% high and 3% (34 cases); dielectric constant κ 3% low and 37% (76 cases); Tauc gap 13% low and 23% (31 cases, and 1 with no value). Over amorphous materials of all sorts, they were 1% high and 2% for 50 bond lengths, and 1% high and 13% for 53 coordination numbers. No formation energy or thermal conductivity was compared.", "properties": {"density": {"bar": "met", "least_change_taken_as_resolved": "12%"}, "Young's modulus": {"bar": "missed, with an error in a change of 21% (23% among films), against a bar of 11% and 64% for predicting no change", "least_change_taken_as_resolved": "26%"}, "refractive index": {"bar": "missed, with an error in a change of 4.1% among films, against a bar of 3.5% and 19% for predicting no change", "least_change_taken_as_resolved": "7%"}, "dielectric constant κ": {"bar": "missed, with an error in a change of 37% (45% among films), against a bar of 15% and 90% for predicting no change", "least_change_taken_as_resolved": "57%"}, "Tauc gap": {"bar": "missed, with an error in a change of 23%, against a bar of 9% and 39% for predicting no change", "least_change_taken_as_resolved": "26%"}, "mean bond length": {"bar": "missed, with an error in a change of 2.7% among films, against a bar of 2% and 22% for predicting no change", "least_change_taken_as_resolved": "4%"}, "mean coordination number": {"bar": "missed, with an error in a change of 13% (15% among films), against a bar of 10% and 69% for predicting no change", "least_change_taken_as_resolved": "17%"}}}, "atoms_in_the_cell": {"Al": 5, "Hf": 14, "O": 66, "Ta": 5, "Zr": 9}, "density_g_per_cm3": 7.702, "youngs_modulus_gpa": 138.841, "mean_coordination": 6.303, "mean_bond_length_angstrom": 2.085, "formation_energy_ev_per_atom": -3.502, "static_dielectric_constant": 20.35, "refractive_index": 2.123, "tauc_gap_ev": 4.856, "bulk_modulus_gpa": 119.012, "shear_modulus_gpa": 53.173, "electronic_dielectric_constant": 4.362, "hse06_gap_between_levels_at_gamma_ev": 4.615, "failures": [], "structure_from_the_learned_potential": {"cubic_cell_side_angstrom": 10.653, "positions_angstrom": {"Al": [[1.624, 6.273, 9.493], [8.027, 6.103, 5.286], [1.294, 0.088, 0.019], [2.952, 3.264, 5.333], [10.646, 0.026, 2.296]], "Hf": [[8.031, 3.359, 3.609], [7.301, 10.38, 0.961], [9.82, 10.138, 8.233], [1.236, 2.074, 7.765], [0.714, 5.148, 6.429], [10.252, 5.427, 1.557], [3.108, 6.471, 4.287], [1.008, 10.611, 5.224], [5.845, 7.228, 10.339], [4.428, 1.706, 2.747], [1.929, 3.099, 0.25], [6.171, 9.928, 7.887], [8.843, 2.428, 6.623], [4.011, 3.999, 8.439]], "O": [[8.095, 9.692, 7.252], [9.237, 5.035, 10.365], [6.823, 8.465, 1.107], [10.454, 5.727, 3.496], [1.877, 7.142, 2.785], [2.616, 4.777, 9.83], [5.556, 7.902, 8.356], [1.308, 4.236, 1.726], [7.846, 1.019, 5.23], [3.352, 1.895, 0.956], [0.729, 0.503, 9.104], [10.03, 8.156, 8.755], [7.255, 3.502, 5.75], [6.177, 2.52, 3.63], [9.505, 3.517, 2.183], [2.533, 7.458, 8.519], [4.894, 3.648, 1.752], [0.934, 9.453, 3.31], [6.024, 9.086, 6.0], [1.384, 4.094, 4.861], [6.507, 5.852, 1.238], [0.475, 9.427, 0.849], [10.31, 0.876, 6.684], [5.228, 2.835, 9.679], [7.88, 7.18, 9.732], [10.516, 3.388, 7.158], [4.905, 0.742, 4.667], [4.441, 2.89, 6.414], [9.591, 3.076, 4.767], [8.833, 1.592, 8.622], [6.214, 6.64, 4.841], [6.269, 1.184, 7.3], [9.093, 7.198, 1.838], [0.395, 5.769, 8.338], [4.337, 7.714, 3.192], [1.122, 9.544, 7.199], [7.583, 2.972, 0.378], [4.912, 5.328, 7.222], [2.052, 1.63, 6.027], [2.812, 9.635, 5.339], [2.928, 10.134, 0.036], [7.506, 6.639, 6.997], [4.087, 7.711, 0.477], [9.505, 5.727, 6.197], [3.985, 10.103, 7.977], [6.679, 9.239, 3.539], [3.896, 7.591, 5.952], [8.761, 10.015, 10.135], [0.257, 3.013, 9.784], [8.276, 4.079, 8.225], [0.813, 1.324, 1.204], [8.87, 10.521, 2.186], [7.798, 5.275, 3.661], [5.268, 5.327, 9.744], [0.607, 6.732, 0.228], [6.027, 10.273, 9.841], [0.208, 1.106, 3.741], [5.711, 0.929, 1.243], [10.024, 9.314, 5.25], [2.872, 2.161, 9.082], [1.398, 6.909, 5.455], [2.796, 2.422, 3.646], [8.537, 7.604, 4.379], [3.793, 10.229, 2.678], [2.344, 3.994, 7.211], [3.784, 4.752, 4.616]], "Ta": [[5.926, 2.055, 5.651], [2.817, 8.819, 7.256], [5.632, 6.887, 6.664], [8.99, 3.193, 9.724], [5.985, 4.1, 0.427]], "Zr": [[8.997, 6.149, 8.399], [4.371, 0.872, 10.165], [7.114, 7.23, 2.829], [0.61, 3.04, 3.387], [8.019, 9.662, 5.118], [2.901, 8.646, 1.721], [9.563, 8.213, 0.092], [0.083, 7.638, 4.005], [4.675, 9.361, 4.38]]}}, "structure_relaxed_by_dft": {"cubic_cell_side_angstrom": 10.53, "positions_angstrom": {"Al": [[1.68, 6.252, 9.192], [7.842, 6.063, 5.182], [1.465, 0.294, 0.327], [2.917, 3.2, 5.289], [10.464, 10.411, 2.481]], "Hf": [[8.078, 3.302, 3.634], [7.123, 10.096, 1.122], [9.72, 10.131, 8.351], [1.176, 2.112, 7.834], [0.463, 4.856, 6.118], [10.466, 5.499, 1.75], [2.915, 6.101, 4.192], [0.953, 10.502, 5.302], [5.742, 7.038, 10.061], [4.284, 1.543, 2.602], [2.291, 3.31, 0.267], [6.232, 9.929, 7.695], [8.599, 2.367, 6.749], [4.052, 3.872, 8.166]], "O": [[8.1, 9.689, 7.173], [9.433, 5.136, 10.384], [6.56, 8.219, 1.002], [10.132, 5.61, 3.693], [1.507, 6.801, 2.694], [2.753, 4.83, 9.55], [5.433, 7.931, 8.146], [1.487, 4.166, 1.816], [7.815, 1.242, 4.92], [2.994, 1.485, 0.826], [0.779, 0.561, 9.24], [9.963, 8.113, 8.692], [7.183, 3.592, 5.675], [6.107, 2.641, 3.398], [9.539, 3.52, 2.228], [2.616, 7.454, 8.32], [4.331, 3.489, 1.384], [0.95, 9.262, 3.5], [5.999, 9.089, 5.807], [1.569, 4.226, 4.549], [6.288, 5.647, 1.193], [0.574, 9.352, 1.017], [10.136, 0.925, 6.775], [5.246, 2.652, 9.469], [7.788, 7.116, 9.583], [10.247, 3.398, 7.377], [4.959, 0.714, 4.442], [4.382, 2.721, 6.365], [9.651, 3.281, 4.965], [8.789, 1.644, 8.773], [6.03, 6.682, 4.64], [6.517, 1.344, 7.053], [9.01, 7.089, 1.816], [0.425, 5.743, 8.073], [3.946, 7.485, 3.064], [1.173, 9.544, 7.221], [7.567, 3.045, 0.523], [4.644, 5.378, 7.015], [1.859, 1.737, 5.961], [2.873, 9.771, 5.365], [2.897, 9.771, 10.45], [7.26, 6.384, 6.899], [3.948, 7.333, 0.345], [9.383, 6.036, 6.091], [4.053, 10.235, 7.916], [6.454, 9.168, 3.238], [3.765, 7.597, 5.724], [8.717, 9.875, 10.288], [0.496, 3.051, 9.872], [8.144, 4.132, 8.367], [0.635, 1.284, 1.584], [8.682, 10.127, 2.528], [7.623, 5.187, 3.598], [5.415, 5.094, 9.444], [0.935, 6.821, 0.199], [6.087, 10.13, 9.679], [10.448, 1.022, 3.926], [5.612, 0.901, 1.16], [9.818, 9.21, 5.322], [2.923, 2.184, 8.924], [1.393, 6.712, 5.467], [2.719, 2.22, 3.621], [8.308, 7.598, 4.278], [3.633, 10.01, 2.541], [2.264, 3.951, 7.011], [3.964, 4.534, 4.516]], "Ta": [[5.882, 2.13, 5.377], [2.9, 8.875, 7.173], [5.473, 6.891, 6.478], [9.063, 3.319, 9.817], [5.846, 3.901, 0.374]], "Zr": [[8.925, 6.166, 8.231], [4.295, 0.673, 9.886], [6.985, 7.028, 2.676], [0.673, 2.783, 3.316], [7.927, 9.677, 4.777], [2.671, 8.27, 1.496], [9.623, 8.079, 0.142], [10.51, 7.511, 4.227], [4.512, 9.144, 4.177]]}}, "run_times": ["melt and quench on the learned potential PET-MAD-S 1.6 (with VASP's single points, to correct its pressure), 6 runs (99 to 104 atoms): 4,705 to 6,306 s each on 4 vCPUs (AMD EPYC).", "r²SCAN+rVV10 relaxation in VASP, 6 runs (99 to 104 atoms): 306 to 815 s each on 16 vCPUs (AMD EPYC, Intel Xeon).", "r²SCAN response to a field in VASP, 4 runs (99 to 104 atoms): 1,422 to 2,282 s each on 16 vCPUs (AMD EPYC, Intel Xeon).", "r²SCAN+rVV10 force constants in VASP, 4 runs (99 to 104 atoms): 561 to 750 s each on 16 vCPUs (AMD EPYC, Intel Xeon).", "r²SCAN+rVV10 elastic constants in VASP, 6 runs (99 to 104 atoms): 919 to 1,283 s each on 16 vCPUs (AMD EPYC, Intel Xeon).", "HSE06 levels in VASP, 4 runs (99 to 104 atoms): 131 to 288 s each on 16 vCPUs (AMD EPYC).", "r²SCAN optical spectrum in VASP, 4 runs (99 to 104 atoms): 530 to 1,411 s each on 16 vCPUs (AMD EPYC, Intel Xeon).", "r²SCAN response to a field in VASP (again, by damped steps, as the Born charges had missed their sum rule) (104 atoms): 3,572 s on 16 vCPUs (AMD EPYC)."]}